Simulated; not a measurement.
{"formula": "Ta2Se", "space_group": "P4/nmm", "property": "a calculation that gave no result", "of": {"calculation": "a search for hops corrected by DFT", "settings": {"ion": "Se", "by": "interstitial", "directions": 1}}, "method": {"name": "a search for hops corrected by DFT, for the crystal as relaxed in r²SCAN+rVV10", "program": "UPET 0.3.1, and the DFT code"}, "caution": "The crystal's structure or ground state is in some doubt; see the notes after the results.", "structure": {"origin_choice": 2, "cell": {"a": 3.367, "c": 9.983}, "sites": [["Ta", "2c", 0.25, 0.25, 0.0763], ["Ta", "2c", 0.25, 0.25, 0.7605], ["Se", "2c", 0.25, 0.25, 0.3606]], "relaxed_in": "r²SCAN+rVV10", "starting_structure": "a measured one from the Crystallography Open Database"}, "ground_state": {"method": "r²SCAN+rVV10", "program": "dft", "energy_above_hull_meV_per_atom": 0, "magnetic_order": "none"}, "notes_on_the_results": {"notes": ["No barrier is given for interstitial Se, since DFT didn't settle the saddle in 10 steps from the learned potential's structure. The search ran in the learned potential PET-MAD, in a supercell of 48 atoms that repeats every 9.5 Å, with the crystal's lattice held. The interstitial is neutral, since the crystal is a metal. As the potential relaxes it in this supercell, without DFT, the interstitial can rest in several forms. Form A is a pair of Se atoms 2.29 Å apart that share one Se site. Form B, which is 0.67 eV higher, is at (0.04, 0.54, 0.50), with 2 Ta at 2.81 Å and 2 Se at 2.32 to 2.36 Å. Energies are counted from the interstitial's lowest form, and the potential's values, in the same supercell, are in brackets. Those values, all of the potential's other figures below and the lengths of the hops come from structures that the potential relaxed and DFT didn't. The interstitial's hops calculated in r²SCAN+rVV10 are one from form A to form A, in which 3 atoms move together, by 1.30, 1.29 and 1.08 Å, with its saddle at 0.55 eV (0.48); one from form B to form B, of 1.97 Å along ⟨110⟩, at 0.71 eV (0.72). DFT's steps broke off before they had settled the saddle at 0.71 eV, so that energy is only the last step's, and is no result. The potential's own energies, on structures that it relaxed and DFT didn't, give 0.48 eV in this supercell. Taken as they stand, DFT's give a path along a, or along a like direction in a separate row at 0.55 eV. That figure comes from a run that broke down, so it is no result. In the supercell the potential has 0.48 eV for the saddle that limits its own easiest path, and on the same structures, with no atom moved, a second potential, PET-OMat, has 0.36 eV.", "The remaining notes are on the crystal's structure and ground state.", "Learned potentials relaxed some other structures of this formula and put them higher, and DFT didn't calculate them, so one may still be lower."]}, "run_times": {"this_calculation": ["The learned potential PET-MAD, relaxations and nudged elastic bands for an interstitial's hops, then single points of the smaller cell in PET-OMat (49 atoms, at least 4 paths, minima and saddles relaxed again with 193 atoms): 4.1 min on 16 vCPUs (Intel Xeon).", "The learned potential PET-MAD, finite-difference Hessian to precondition DFT's steps, 3 runs (49 atoms): 29 to 41 s each on 4 vCPUs, summing to 1.7 min.", "r²SCAN+rVV10 single point, 16 runs (49 atoms, 54 k-points): 49 s to 3.0 min each on 16 vCPUs (AMD EPYC), summing to 26 min.", "Together these used 8.1 vCPU-hours."]}}